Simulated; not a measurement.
{"formula": "Hf2NbFe", "space_group": "P4/mmm", "property": "magnetic moments under pressure", "method": {"name": "r²SCAN, from cells of slightly less and more volume with the shape and atoms relaxed, at 0 K", "program": "dft", "known_error": "In our tests of r²SCAN on three strongly magnetic metals, the net moment's fall with pressure was within 12% of the measured one in two of them, but three times too small in YFe₂, and in 29 crystals whose d ln m/d ln V was 1 or more, another meta-GGA found no magnetic order in half, and typically differed by a factor of two in the rest."}, "notes": ["The values leave out spin–orbit coupling.", "The remaining notes are on the crystal's structure and ground state.", "r²SCAN puts the magnetic metals Cr, Fe and Co too low in energy beside many of their compounds, so one that has been made can seem unstable, most of all where that element is among its competing phases.", "r²SCAN can give a metal moments that are too large, or that the real one lacks, and can choose the wrong order."], "values": {"log_moment_slope_with_log_volume": 2.81, "hydrostatic_bulk_modulus_GPa": 138}, "structure": {"cell": {"a": 3.166, "c": 7.132}, "sites": [["Hf", "2g", 0, 0, 0.284], ["Nb", "1c", 0.5, 0.5, 0], ["Fe", "1d", 0.5, 0.5, 0.5]], "relaxed_in": "r²SCAN", "starting_structure": "a calculated one from the Alexandria database"}, "ground_state": {"method": "r²SCAN", "program": "dft", "energy_above_hull_meV_per_atom": 98, "magnetic_order": "ferromagnetic"}, "notes_on_the_results": {"notes": ["With 2% less and more volume (steps of 0.02 in ln V), and the shape and atoms relaxed, in the same magnetic order, the pressure changes by +2.87 and −2.65 GPa, which is a bulk modulus of 138 GPa. Each 1% of volume changes a by 0.29% and c by 0.42%.", "The integral of the spin density's size, which is 0.52 μB per atom, changes by −5.54% when squeezed and by +5.70% when stretched, so d ln m/d ln V is 2.81. The net moment changes by −0.013 and +0.009 μB per formula unit."]}, "run_times": {"this_property": ["r²SCAN relaxation in a fixed cell, 5 runs (4 atoms, 2,904 k-points, spin-polarised): from 21 s (1 step) to 41 s (2 steps) on 16 vCPUs (Intel Xeon), summing to 2.5 min."]}}